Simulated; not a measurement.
{"formula": "Pb0.233Sc0.767S", "space_group": "Cm", "property": "random alloy", "of": {"alloy": "Pb1-xScxS", "x": 0.767}, "method": {"name": "r²SCAN+rVV10 on a special quasirandom cell of 60 atoms, at 0 K and without the entropy of mixing", "program": "The DFT code, and icet 4.0 for the arrangement", "known_error": "We have no test on such alloys, and in our tests on eight alloys of two metals, the mixing energy missed the measured or fitted one by 17 meV per atom on average, and by 48 in Cu–Au."}, "notes": ["Pb and Sc differ by an odd number of valence electrons. The cell has no spin and no defect to compensate that, where a real alloy may trap or compensate its carriers.", "Neither end member was found to have moments, and the cell was calculated without spin."], "caution": "Some of these results are doubtful; see the notes after them.", "values": {"mixing_energy_meV_per_atom": 28.6, "interaction_parameter_eV_per_shared_site": 0.32, "formation_energy_eV_per_atom": -1.776, "density_g_per_cm3": 4.39, "volume_Å3_per_atom": 21.71, "volume_above_vegards_law_percent": 18.6, "mean_lengths_of_the_given_structures_bonds_Å": {"Pb–S": 3.82, "Sc–S": 3.01}}, "structure": {"cell": {"a": 5.681, "b": 5.681, "c": 4.017, "beta": 135}, "sites": [[{"Pb": 0.233, "Sc": 0.767}, "2a", 0, 0, 0], ["S", "2a", 0.125, 0, 0.5]], "relaxed_in": "r²SCAN+rVV10", "starting_structure": "one between the relaxed PbS and ScS, both begun in the structure of PbS, which is a measured one from the Crystallography Open Database"}, "ground_state": {"method": "r²SCAN+rVV10", "program": "dft", "energy_above_hull_meV_per_atom": 205}, "notes_on_the_results": {"notes": ["The cell didn't keep the structure that is given, since its atoms moved up to 2.8 Å from their sites, the atoms of one kind of site moved 0.88 Å together and it was strained by 17%, so its values are those of a distorted form.", "The cell has no gap in r²SCAN+rVV10, so HSE06 wasn't run.", "Among measured and predicted phases the hull is of Sc3S4 (C2/m), Sc5S6 (C2/m) and Pb, and lies 176 meV per atom below the end members in this structure, from which the mixing energy is taken.", "The mixing energy takes the end members on the cell's own k-points, and would be 28.1 meV per atom with them on their usual meshes. In our tests on small cells of metals, the k-points left errors of up to 4 meV per atom in the mixing energy.", "The distances are means over each shared site's nearest atom in the structure that is given, and leave out any bond that the cell has formed since.", "The structure is the supercell's average, in PbS's symmetry, and the atoms lie up to 2.77 Å from its sites. A learned potential took the relaxation's first steps, and DFT finished it.", "The formation energy is relative to fcc Pb, hcp Sc (ferromagnetic in r²SCAN+rVV10, unlike the real metal; the moments lower that metal by about 40 meV per Sc atom) and orthorhombic S₈."]}, "run_times": {"this_property": ["r²SCAN+rVV10 single point, 2 runs (2 atoms, 6×6×6 k-mesh): 3 s and 5 s (spin-polarised) on 4 vCPUs (Intel Xeon 6975P-C).", "r²SCAN+rVV10 relaxation, 2 runs (2 atoms): 5 s (7×7×7 k-mesh, 5 steps) and 5 s (9×9×9 k-mesh, 4 steps) on 4 vCPUs (Intel Xeon 6975P-C).", "r²SCAN+rVV10 single point with band energies, 2 runs (2 atoms, 432 k-points): 3 s (bands at 12 k-points) and 9 s (bands at 97 k-points) on 4 vCPUs.", "r²SCAN+rVV10+SOC single point with band energies, 2 runs (2 atoms, 6×6×6 k-mesh): 3 s (bands at 7 k-points) and 6 s (with a search for the band edges over many further k-points) on 4 vCPUs.", "The learned potential PET-MAD, first guess at the structure, which DFT may not use (2 atoms): 9 s on 4 vCPUs (AMD EPYC).", "r²SCAN+rVV10 single point, 6 runs (2 atoms): from 6 s (6×6×6 k-mesh, spin-polarised) to 36 s (2,400 k-points) on 4 vCPUs (Intel Xeon), summing to 69 s.", "r²SCAN+rVV10 single point, 2 runs: 15 s (2 atoms, 2,400 k-points) and 3.3 min (60 atoms, 80 k-points) on 16 vCPUs (Intel Xeon).", "r²SCAN+rVV10 relaxation, 6 runs (2 atoms): from 7 s (1,024 k-points, spin-polarised, 2 steps) to 21 s (8×8×8 k-mesh, spin-polarised, 8 steps) on 4 vCPUs (Intel Xeon), summing to 78 s.", "r²SCAN+rVV10 relaxation (60 atoms, 36 k-points, 5 steps): 3.7 min on 16 vCPUs (Intel Xeon).", "r²SCAN+rVV10 single point with band energies (2 atoms, 11×11×11 k-mesh, bands at 199 k-points): 7 s on 4 vCPUs (Intel Xeon).", "The learned potential PET-MAD, relaxations of the shaken end members, with the choice of their supercell (60 atoms): 40 s on 4 vCPUs (AMD EPYC).", "icet and the learned potential PET-MAD, search for a special quasirandom structure, and its relaxation to start DFT from (60 atoms): 2.3 min on 4 vCPUs (AMD EPYC).", "r²SCAN+rVV10 relaxation, unconverged, 5 runs (60 atoms, 36 k-points, 6 steps): 6.0 to 9.5 min each on 16 vCPUs (Intel Xeon), summing to 41 min.", "Together these used 13 vCPU-hours.", "Of these, the runs added for a random alloy's supercell (methods run: r²SCAN+rVV10, a learned potential) used 13 vCPU-hours.", "A calculation may also rest on runs that weren't added for it.", "Its runs, timed or not, include those on its pure end members."]}}